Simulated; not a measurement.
{"formula": "HfCrFeAl", "space_group": "F-43m", "property": "surface energy and band edges", "of": {"face": "(1 0 0)", "terminations": ["HfAl, with CrFe at 1.54 Å beneath it as cut", "CrFe, with HfAl at 1.54 Å beneath it as cut"]}, "method": {"name": "r²SCAN on a slab, with HSE06 for the band edges that are marked so", "program": "dft"}, "notes": ["The cut breaks 10.5 Cr–Al (2.67 Å), 10.5 Cr–Fe (3.09 Å), 10.5 Fe–Al (2.67 Å), 10.5 Hf–Al (3.09 Å), 10.5 Hf–Cr (2.67 Å) and 10.5 Hf–Fe (2.67 Å) bonds per nm², for the two new faces together.", "The slab's two sides differ, so its energy and stress are their means, and any pair of numbers is in the order of the terminations.", "The slab is bare and stoichiometric. A learned potential (PET-OMat) chose its cut and starting positions, from which r²SCAN relaxed it, with its middle held.", "The values leave out spin–orbit coupling.", "The remaining notes are on the crystal's structure and ground state.", "r²SCAN puts the magnetic metals Cr, Fe and Co too low in energy beside many of their compounds, so one that has been made can seem unstable, most of all where that element is among its competing phases.", "In an intermetallic compound, boride, carbide or silicide of a transition metal, the gap in r²SCAN can be too wide as well as too narrow.", "r²SCAN can choose the wrong magnetic order, or give one to a crystal that really has none."], "caution": "Some of these results are doubtful; see the notes after them.", "structure": {"cell": {"a": 6.174}, "sites": [["Hf", "4a", 0, 0, 0], ["Cr", "4c", 0.25, 0.25, 0.25], ["Fe", "4d", 0.75, 0.75, 0.75], ["Al", "4b", 0.5, 0.5, 0.5]], "relaxed_in": "r²SCAN", "starting_structure": "a calculated one from the Open Quantum Materials Database", "slab": {"atoms": 28, "thickness_A": 21.6, "surface_cell": {"a": 4.37, "b": 4.37, "gamma": 90.0}}}, "values": {"mean_surface_energy_J_per_m2": null, "ionisation_energy_eV": null, "electron_affinity_eV": null}, "ground_state": {"method": "r²SCAN", "program": "dft", "energy_above_hull_meV_per_atom": 84, "magnetic_order": "ferrimagnetic"}, "notes_on_the_results": {"notes": ["The slab, or the cell that it's set against, may not have kept the crystal's state of spins and orbitals, since the slab has under a quarter of that cell's gap. So its figures are unreliable, and none is given as a value."], "on_the_method": {"known_error": "None applies, since it gives no value."}}, "run_times": {"this_property": ["The learned potential PET-OMat, first guess at the structure, which DFT may not use (4 atoms): 9 s on 4 vCPUs (AMD EPYC).", "The learned potential PET-OMat, screening and relaxations of candidate slabs, 3 runs (at most 96 atoms): from 24 s (1 face) to 61 s (8 faces) on 16 vCPUs, summing to 1.9 min.", "r²SCAN relaxation in a fixed cell, 12 runs (spin-polarised, cell with vacuum): from 2.6 min (16 atoms, 81 k-points, 4 steps) to 2.9 h (48 atoms, 45 k-points, 6 steps) on 16 vCPUs, summing to 6.4 h.", "r²SCAN relaxation in a fixed cell, with its SCF unconverged, 4 runs (spin-polarised, cell with vacuum): from 2.2 min (16 atoms, 36 k-points) to 15 min (32 atoms, 18 k-points) on 16 vCPUs (AMD EPYC), summing to 27 min.", "r²SCAN single point, 14 runs (spin-polarised): from 1.9 min (16 atoms, 169 k-points, cell with vacuum) to 3.8 h (48 atoms, 104 k-points, cell with vacuum) on 16 vCPUs, summing to 9.0 h.", "r²SCAN single point, 9 runs (spin-polarised): from 88 s (4 atoms, 490 k-points) to 19 min (4 atoms, 3,510 k-points) on 4 vCPUs, summing to 46 min.", "r²SCAN single point, 2 runs (spin-polarised, cell with vacuum): 16 min (32 atoms, 104 k-points) and 20 min (28 atoms, 169 k-points) on 32 vCPUs.", "HSE06 single point with band energies (4 atoms, 5×5×5 k-mesh, bands at 2 k-points, spin-polarised): 39 s on 16 vCPUs (Intel Xeon).", "HSE06 single point, 4 runs (spin-polarised): from 13 s (4 atoms, 5×5×5 k-mesh) to 5.5 h (32 atoms, 15 k-points, cell with vacuum) on 16 vCPUs, summing to 7.5 h.", "r²SCAN single point with band energies, 2 runs (4 atoms, bands at 1 k-point, spin-polarised): 9 s (5×5×5 k-mesh) and 15 s (7×7×7 k-mesh) on 4 vCPUs (AMD EPYC).", "HSE06 single point, with its SCF unconverged, 5 runs (spin-polarised, cell with vacuum): from 2.4 min (20 atoms, 25 k-points) to 9.4 min (32 atoms, 15 k-points) on 16 vCPUs, summing to 28 min.", "r²SCAN single point, with its SCF unconverged (48 atoms, 104 k-points, spin-polarised, cell with vacuum): 4.7 h on 16 vCPUs (AMD EPYC).", "r²SCAN single point, out of memory (48 atoms, 104 k-points, spin-polarised, cell with vacuum): 5 s on 32 vCPUs (AMD EPYC).", "Together these used 478 vCPU-hours.", "These runs were for 4 cuts of its faces together."]}}